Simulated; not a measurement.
{"formula": "BaCoGa3", "space_group": "Pm-3m", "property": "magnetic ground state among collinear orders", "method": {"name": "r²SCAN", "program": "dft", "known_error": "On metals of V to Ni other than oxides and halides in our tests, it told rightly whether a magnet has a net moment or is an antiferromagnet in 82 of 96, made strong magnets' net moments 14% too large on average, and gave moments to 13 of 22 that have no magnetic order. Its competing phases and elements may have used any of our builds. Put on one zero, their energies agreed within 0.13 meV per atom in nine of ten, but about one magnetic run in fifty ended in another state."}, "notes": ["The moments are spins alone, and a site's is that within a sphere whose radius is about 0.4 of its atom's shortest bond.", "r²SCAN puts the magnetic metals Cr, Fe and Co too low in energy beside many of their compounds, so one that has been made can seem unstable, most of all where that element is among its competing phases.", "Plain r²SCAN's moments in the antiferromagnetic metals that we tested were about right where the measured ones are large, but 1 to 2 μB too high where those are about 2 μB or less. Plain r²SCAN also gives moments, small or large, to many metals that have no magnetic order."], "caution": "Some of these results are doubtful; see the notes after them.", "structure": {"cell": {"a": 4.681}, "sites": [["Ba", "1a", 0, 0, 0], ["Co", "1b", 0.5, 0.5, 0.5], ["Ga", "3c", 0, 0.5, 0.5]], "relaxed_in": "r²SCAN", "starting_structure": "a calculated one from the Alexandria database"}, "values": {"magnetic_order": "antiferromagnetic", "kind_of_order_is_decided_in_this_method": true, "net_moment_μB_per_formula_unit": 0.0, "site_moments_μB": {"Co": [0.58, -0.58]}, "list_of_orders": [{"order": "the ground state's order (spins opposed in 1/3 of the Co–Co pairs at 4.68 Å)", "energy_meV_per_magnetic_atom": -10.2}, {"order": "no moments", "energy_meV_per_magnetic_atom": 0}]}, "ground_state": {"method": "r²SCAN", "program": "dft", "energy_above_hull_meV_per_atom": 96}, "notes_on_the_results": {"notes": ["By their coarse meshes of k-points, the list's energies can be several meV off.", "Spins are opposed in 1/3 of the Co–Co pairs at 4.68 Å and in 2/3 at 6.62 Å. The spins form alternating (100) layers, 4.7 Å apart. Only some starts reach its moments, and DFT often gives such a metal moments that the real one lacks, so this one's may not be real.", "This is the lowest state found from seven collinear starts. The list's distances and energies, per Co, are from rougher runs with fewer k-points, on the structure relaxed from parallel spins. With the full k-points, and relaxed only where that promised a gain, this state lies 6.4 meV per Co below the state without moments. Relaxing this order promised next to no gain, so its structure is the one to which the parallel start relaxed."]}}